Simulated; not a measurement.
{"formula": "MgNiP2O7", "space_group": "C2", "property": "band gap", "method": {"name": "HSE06, without phonons or spin–orbit coupling", "program": "dft", "known_error": "In our tests on 44 magnetic insulators of 3d metals, HSE06 missed the measured gap, mostly an edge of absorption, by 0.7 eV on average, and was usually too wide."}, "notes": ["Whether the gap is direct is judged in the zone of the magnetic cell, which is twice as large as the crystal's primitive cell and folds its bands.", "Excitations within a partly filled d shell can absorb light far below this gap.", "The remaining notes are on the crystal's structure and ground state.", "r²SCAN+U can choose the wrong magnetic order, or give one to a crystal that really has none."], "values": {"band_gap_eV": 5.68, "gap_type": "indirect, but nearly direct", "least_direct_gap_eV": 5.71, "sizes_of_the_largest_moments_within_atomic_spheres_μB": {"Ni": 1.75}}, "structure": {"cell": {"a": 6.447, "b": 8.27, "c": 4.492, "beta": 103.3}, "sites": [["Mg", "2a", 0, 0, 0], ["Ni", "2a", 0, 0.3738, 0], ["P", "4c", 0.2197, 0.692, 0.4071], ["O", "2b", 0, 0.709, 0.5], ["O", "4c", 0.12, 0.1868, 0.2853], ["O", "4c", 0.2217, 0.5372, 0.2256], ["O", "4c", 0.2332, 0.8433, 0.2179]], "relaxed_in": "r²SCAN+U (U = 2.4 eV on Ni)", "starting_structure": "a calculated one from the Materials Project"}, "ground_state": {"method": "r²SCAN+U", "program": "dft", "energy_above_hull_meV_per_atom": 7, "band_gap_eV": 4.44, "magnetic_order": "antiferromagnetic"}, "run_times": {"this_property": ["HSE06 single point with band energies (22 atoms, 30 k-points, bands at 2 k-points, spin-polarised): 4.2 min on 16 vCPUs (AMD EPYC)."]}}